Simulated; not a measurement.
{"formula": "MnSn3S6", "space_group": "P2_1/m", "property": "orbital make-up of the electronic states", "method": {"name": "r²SCAN, with Löwdin's projections of the states", "program": "our DFT code", "known_error": "In our tests on 61 crystals, our DFT code and VASP agreed within 0.05 eV on a centre and 1 point on a share nine times in ten, but another choice of orbitals often changes a share by 10 to 60% of itself, and typically moves a centre by 0.1 eV, or by 0.3 for an early metal's d and 0.7 for a metal's p."}, "notes": ["Our DFT code projects the states on free atoms' orbitals, made orthogonal by Löwdin's method, and our own script averages over energy, so counts and shares are approximate.", "A shell's centre is the mean energy of the middle 80% of its filled states, over all its element's atoms, and its marks are the means around their 10% and 90% points. Its count includes its share of the bonds, so a formally empty shell has one too.", "Energies are from the valence-band top, and states are counted down to −12 eV, or −17 for Sn 5s, Sn 5p and S 3p. A shell may have gaps between its marks, so its centre is a mean and needn't be a level. Weight in a distant band can pull a mark far out, and the centre too.", "The shares of the highest filled and the lowest empty state are means over any states that are degenerate with them. Those within 0.3 eV can differ, since a flatter band nearby can outweigh that state.", "The rest of the states lies in shells that aren't named, such as most elements' outer s, or in no orbital, as between the atoms. Most metals' empty p shells aren't projected on, so their neighbours' counts and shares take in part of that weight.", "These states are calculated without spin–orbit coupling, which would split Sn 5p.", "The remaining notes are on the crystal's structure and ground state.", "r²SCAN can choose the wrong magnetic order, or give one to a crystal that really has none."], "caution": "The crystal's structure or ground state is in some doubt; see the notes after the results.", "values": {"filled_shells": {"Mn 3d": {"electrons_per_atom": 5.3, "centre_eV": -2.76, "lower_mark_eV": -4.1, "upper_mark_eV": -0.8}, "Sn 5s": {"electrons_per_atom": 1.4, "centre_eV": -7.2, "lower_mark_eV": -13.1, "upper_mark_eV": -1.8}, "Sn 5p": {"electrons_per_atom": 1.8, "centre_eV": null, "lower_mark_eV": null, "upper_mark_eV": -2.2}, "S 3p": {"electrons_per_atom": 4.7, "centre_eV": -3.02, "lower_mark_eV": -6.1, "upper_mark_eV": -1.2}}, "shares_within_0.3_eV_of_the_valence_band_top_percent": {"S 3p": 62, "Mn 3d": 26, "Sn 5s": 5, "Sn 5p": 3, "the rest": 4}, "shares_within_0.3_eV_of_the_conduction_band_bottom_percent": {"S 3p": 45, "Sn 5s": 29, "Sn 5p": 12, "Mn 3d": 5, "the rest": 9}, "shares_of_the_highest_filled_state_percent": {"S 3p": 64, "Mn 3d": 28, "Sn 5p": 3, "Sn 5s": 2, "the rest": 3}, "shares_of_the_lowest_empty_state_percent": {"S 3p": 43, "Sn 5s": 27, "Sn 5p": 16, "Mn 3d": 4, "the rest": 10}}, "structure": {"cell": {"a": 9.229, "b": 3.765, "c": 12.964, "beta": 94.99}, "sites": [["Mn", "2e", 0.044, 0.25, 0.1356], ["Sn", "2e", 0.127, 0.25, 0.6021], ["Sn", "2e", 0.3906, 0.25, 0.377], ["Sn", "2e", 0.6636, 0.25, 0.9606], ["S", "2e", 0.1565, 0.25, 0.9636], ["S", "2e", 0.4091, 0.25, 0.5942], ["S", "2e", 0.5085, 0.25, 0.1168], ["S", "2e", 0.8002, 0.25, 0.8027], ["S", "2e", 0.8561, 0.25, 0.5416], ["S", "2e", 0.8666, 0.25, 0.2699]], "relaxed_in": "r²SCAN", "starting_structure": "a calculated one from the Alexandria database"}, "ground_state": {"method": "r²SCAN", "program": "our DFT code", "energy_above_hull_meV_per_atom": 56, "magnetic_order": "antiferromagnetic"}, "notes_on_the_results": {"notes": ["Part of Sn 5p lies far down, among the s bands, which pull its lower mark down to −13.5 eV, and can pull its centre too, which comes out at −6.08 eV, so neither is given as a value.", "The remaining notes are on the crystal's structure and ground state.", "The crystal's relaxation moved far from the starting structure.", "In its magnetic order, a distortion shifts atoms by up to 0.03 Å, which is averaged out in the structure that is given.", "Without a U, the gap in r²SCAN of a compound with moments on an open d shell can be several times too narrow."]}, "run_times": {"this_property": ["Our DFT code, r²SCAN single point with density of states (40 atoms, 60 k-points, 240-point k-mesh for the density of states, spin-polarised): 5.2 min on 16 vCPUs (AMD EPYC)."]}}